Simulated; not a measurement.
{"formula": "YFe3Ge2", "space_group": "P6_3/mmc", "property": "altermagnetism and spin splitting", "method": {"name": "r²SCAN", "program": "dft", "known_error": "Its classing of a given order agreed with a second analysis for all 137 antiferromagnets in our tests, and r²SCAN overstated the largest splitting by 40% in the one metal that we set against photoemission (Yang et al., arXiv:2405.12575)."}, "notes": ["The remaining notes are on the crystal's structure and ground state.", "r²SCAN puts the magnetic metals Cr, Fe and Co too low in energy beside many of their compounds, so one that has been made can seem unstable, most of all where that element is among its competing phases.", "r²SCAN can give a metal moments that are too large, or that the real one lacks, and can choose the wrong order."], "caution": "The crystal's structure or ground state is in some doubt; see the notes after the results.", "structure": {"cell": {"a": 4.027, "c": 13.624}, "sites": [["Y", "2b", 0, 0, 0.25], ["Fe", "2a", 0, 0, 0], ["Fe", "4f", "1/3", "2/3", 0.0684], ["Ge", "4f", "1/3", "2/3", 0.6136]], "relaxed_in": "r²SCAN", "starting_structure": "a calculated one from the Open Quantum Materials Database"}, "values": {"is_altermagnet": true, "largest_spin_moment_within_a_sphere_μB": 2.8, "wave_type": "g", "mean_splitting_in_the_top_1_eV_of_filled_states_eV": 0.033, "mean_splitting_in_the_bottom_1_eV_of_empty_states_eV": 0.068, "largest_splitting_in_those_filled_states_eV": 0.443, "largest_spin_polarisation_of_a_current_percent": 0, "is_clearly_below_other_sorts_of_order": false, "best_other_order_less_best_altermagnet_meV_per_magnetic_atom": -1.1}, "ground_state": {"method": "r²SCAN", "program": "dft", "energy_above_hull_meV_per_atom": 17, "magnetic_order": "antiferromagnetic", "kind_of_order_is_decided_in_this_method": false}, "notes_on_the_results": {"notes": ["In the calculated order, spins are parallel out to 4.74 Å, and opposed in all of the Fe2–Fe2 pairs at 4.95 Å and in none at 5.01 Å. An element's sites are numbered as they come in the structure. The real crystal's pattern can be another.", "It is an altermagnet, of g-wave type. No translation or inversion takes one spin's atoms to the other's, but a sixfold screw rotation does. So the two spins' bands are split, with a sign that changes across four surfaces through Γ. Of the orders that were searched, the best that isn't an altermagnet lies within 4 meV per Fe of it, which is too close to rank. An order that alternates from cell to cell is no altermagnet. For each of the 3 distinct ways to double the cell, the one that is most like this order was also run, with no atom moved from this order's own relaxed structure. The lowest of those, which alternates across the (001) planes, lies within 4 meV per Fe of it, which is too close to rank. The energy that is given for the best other order counts the lowest of the doubled cells too.", "The splittings leave out spin–orbit coupling, and are between each band and the same band of the other spin at its k-point. A mean splitting is over a mesh of 1,009 k-points that is skewed to keep off the planes where symmetry allows no splitting. The largest splitting found in the top 1 eV of the filled states is 0.44 eV, between −0.08 and +0.36 eV from the Fermi level, at a point near k = (0.19, 0, 0.2). Bands are paired in order of energy, which understates a splitting where they cross. By its symmetry, a current is unpolarised in every direction. Here k is in the reciprocal axes of the conventional cell.", "The remaining notes are on the crystal's structure and ground state.", "The magnetic order is undecided, since the lowest states are too close to rank with confidence."]}, "run_times": {"this_property": ["r²SCAN single point with band energies (12 atoms, 576 k-points, bands at 504 k-points, spin-polarised): 44 s on 16 vCPUs (AMD EPYC).", "r²SCAN single point, 4 runs (spin-polarised): from 7 s (12 atoms, 400 k-points) to 1.7 min (24 atoms, 200 k-points) on 16 vCPUs (AMD EPYC), summing to 3.3 min.", "Together these used 64 vCPU-minutes."]}}